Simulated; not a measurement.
{"formula": "Cu2AuAl", "space_group": "Pmmn", "property": "electric field gradients and quadrupole couplings", "method": {"name": "r²SCAN", "program": "our DFT code", "known_error": "These runs use's own PAW data, which differ from the ground state's."}, "notes": ["The gradients are for atoms at rest. Vzz is the tensor's principal value of largest size. A coupling is the size of eQVzz/h, for the isotope's tabulated quadrupole moment Q (Stone, IAEA, INDC(NDS)-0833, 2021).", "Spin–orbit coupling is left out, which can move the gradients at and beside Au. In our tests it moved some heavy elements' by next to nothing, and Bi's in Bi₂Se₃ by over half."], "caution": "Some of these results are doubtful; see the notes after them.", "structure": {"origin_choice": 2, "cell": {"a": 4.317, "b": 5.314, "c": 4.742}, "sites": [["Cu", "4e", 0.25, 0.0026, 0.1477], ["Au", "2a", 0.25, 0.25, 0.6468], ["Al", "2b", 0.25, 0.75, 0.6759]], "relaxed_in": "r²SCAN", "starting_structure": "a guess, made by putting other elements into another crystal's structure, and relaxing or resizing it with learned potentials"}, "values": {"sites": {"Cu": {"Vzz_1e21_V_per_m2": -0.88, "asymmetry": 0.0, "isotope": "63Cu", "quadrupole_coupling_size_MHz": 4.68, "highest_NQR_line_MHz": 2.34}, "Au": {"Vzz_1e21_V_per_m2": -12.6, "asymmetry": 0.25, "Vzz_axis": "along c", "isotope": "197Au", "quadrupole_coupling_size_MHz": 167, "highest_NQR_line_MHz": 84.3}, "Al": {"Vzz_1e21_V_per_m2": -0.61, "asymmetry": 0.89, "isotope": "27Al", "quadrupole_coupling_size_MHz": 2.16, "highest_NQR_line_MHz": 0.582}}}, "ground_state": {"method": "r²SCAN", "program": "our DFT code", "energy_above_hull_meV_per_atom": 0, "magnetic_order": "none"}, "notes_on_the_results": {"notes": ["By Löwdin's projections in our DFT code, Au's d orbitals hold 9.63 electrons, and dxy + dx²−y² − (dxz + dyz)/2 − dz² is −0.02, with z along the axis of Vzz. These counts move charge from anions to cations, so they compare only between sites with like neighbours, and to about 0.03 electron. A positive imbalance makes Vzz more positive, but uneven p orbitals, which aren't counted, often outweigh it.", "The gradient at Au is less sure than the known error says. Those of linear gold(I) were 11 to 38% too small, and those of square-planar gold(III) up to 1.9 mm/s off, most of all where the measured one is near zero.", "At Cu and Al, a coarser mesh of k-points may change the gradient by up to a quarter, or by 0.04 × 10²¹ V/m² where it is small.", "Where the asymmetry is near 1, Vzz's sign and axis say little.", "The remaining notes are on the crystal's structure and ground state.", "An estimate puts this formula's other structure higher. It rests on a stored DFT result in VASP's r²SCAN, shifted by a fit to the scale of our DFT code's r²SCAN. Only the shift depends on a structure that a learned potential relaxed."]}, "run_times": {"this_property": ["Our DFT code, r²SCAN single point with electric field gradients (8 atoms, 3,640 k-points): 2.2 min on 4 vCPUs (Intel Xeon).", "Our DFT code, r²SCAN single point with electric field gradients on a coarser k-mesh as a check (8 atoms, 1,760 k-points): 74 s on 4 vCPUs (Intel Xeon).", "Our DFT code, r²SCAN single point (8 atoms, 864 k-points): 30 s on 4 vCPUs (AMD EPYC).", "Together these used 16 vCPU-minutes."]}}